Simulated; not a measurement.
{"formula": "Ru2HfIn", "space_group": "P4/mmm", "property": "orbital make-up of the electronic states", "method": {"name": "r²SCAN, with Löwdin's projections of the states", "program": "our DFT code", "known_error": "In our tests on 61 crystals, our DFT code and VASP agreed within 0.05 eV on a centre and 1 point on a share nine times in ten, but another choice of orbitals often changes a share by 10 to 60% of itself, and typically moves a centre by 0.1 eV, or by 0.3 for an early metal's d and 0.7 for a metal's p."}, "notes": ["Our DFT code projects the states on free atoms' orbitals, made orthogonal by Löwdin's method, and our own script averages over energy, so counts and shares are approximate.", "A shell's centre is the mean energy of the middle 80% of its filled states, over all its element's atoms, and its marks are the means around their 10% and 90% points. Its count includes its share of the bonds, so a formally empty shell has one too.", "Energies are from the Fermi level, and states are counted down to −12 eV, or −17 for Hf 5d, In 5s and In 5p. A shell may have gaps between its marks, so its centre is a mean and needn't be a level. Weight in a distant band can pull a mark far out, and the centre too.", "Densities of states are of both spins, and are converged to about 5%, except beside narrow peaks and in dips. Those at the Fermi level are averaged over about 0.1 eV, so beside a steep edge they take in its tail.", "The rest of the states lies in shells that aren't named, such as most elements' outer s, or in no orbital, as between the atoms. Most metals' empty p shells aren't projected on, so their neighbours' counts and shares take in part of that weight.", "These states are calculated without spin–orbit coupling, which would split Hf 5d and In 5p."], "values": {"filled_shells": {"Ru 4d": {"electrons_per_atom": 7.5, "centre_eV": -1.82, "lower_mark_eV": -3.7, "upper_mark_eV": -0.5}, "Hf 5d": {"electrons_per_atom": 2.8, "centre_eV": -2.42, "lower_mark_eV": -4.2, "upper_mark_eV": -0.9}, "In 5s": {"electrons_per_atom": 1.0, "centre_eV": -6.28, "lower_mark_eV": -8.3, "upper_mark_eV": -2.7}, "In 5p": {"electrons_per_atom": 2.1, "centre_eV": -3.26, "lower_mark_eV": -6.6, "upper_mark_eV": -0.8}}, "states_at_the_fermi_level_per_eV_per_atom": 0.57, "mean_states_per_eV_per_atom_in_ranges_from_the_fermi_level": {"−1.5 to 0 eV": 1.3, "−0.3 to 0 eV": 0.87, "0 to 0.3 eV": 0.39, "0 to 1.5 eV": 0.23}, "shares_at_the_fermi_level_percent": {"Ru 4d": 56, "In 5p": 15, "Hf 5d": 15, "In 5s": 1, "the rest": 13}, "states_at_the_fermi_level_per_eV_per_atom_of_its_element": {"Ru 4d": 0.64, "Hf 5d": 0.34, "In 5s": 0.025, "In 5p": 0.34}}, "structure": {"cell": {"a": 3.23, "c": 6.375}, "sites": [["Ru", "2g", 0, 0, 0.2469], ["Hf", "1c", 0.5, 0.5, 0], ["In", "1d", 0.5, 0.5, 0.5]], "relaxed_in": "r²SCAN", "starting_structure": "a calculated one from the Alexandria database"}, "ground_state": {"method": "r²SCAN", "program": "our DFT code", "energy_above_hull_meV_per_atom": 37, "magnetic_order": "none"}, "notes_on_the_results": {"notes": ["Within 1.5 eV of the Fermi level the density of states, per eV and atom and averaged over about 0.1 eV, is highest (2.06) at −0.65 eV. It stays above half of that from −1.03 to −0.33 eV. Within 1.5 eV of the Fermi level it is lowest (0.096) at +0.95 eV."]}, "run_times": {"this_property": ["Our DFT code, r²SCAN single point with density of states (4 atoms, 726 k-points, 4,400-point k-mesh for the density of states): 39 s on 4 vCPUs (Intel Xeon)."]}}